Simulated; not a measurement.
{"step": "SiH3F* → SiH3* + F*", "face": "tetragonal WSi₂(112)", "about": "Part of a network of reactions for the thermal atomic layer deposition of WSi2 on itself. The slab was cut from the crystal at rev-vdW-DF2's lattice (a = 3.226, c = 7.858 Å), and is 8.4 Å thick, with its lowest 57% of atoms held and Si outermost. In rev-vdW-DF2 it had the lowest surface energy of 19 endings of 9 low-index faces that aren't polar, each in its smallest cell, at chemical potentials midway between those of the film's equilibria with its two neighbouring solids. In rev-vdW-DF2's tests of this slab with Cl, CO and an adatom, a finer k-mesh than the energies' moved an energy of adsorption by up to 0.005 eV (0.3%), a wider cell (where the site was the same) by 0.04 eV (2.4%), and more held layers by 0.09 eV (5.5%), where the percentages are of those energies' mean size. Its outer atoms shift off their symmetric places, in patterns that lie within 0.02 eV a cell of one another. The film is taken to be this form of the crystal, though it may grow in another, or be amorphous.", "method": "Plane-wave PAW DFT in our DFT code. rev-vdW-DF2 made the structures and vibrations, from starts that learned potentials proposed, and r²SCAN+rVV10, optB88-vdW and RPBE are single points on those structures. optB88-vdW is close kin to rev-vdW-DF2, so their agreement shows little, and RPBE has no dispersion, so it binds large fragments too weakly. A star marks what is adsorbed. Each fragment is alone in its cell on a clean face, where a film that grows is crowded and rough. Energies are electronic, with no zero-point energy unless they say so. The slab is W24Si60, with its lowest 48 atoms held, in a cell of 1.24 nm² by 27.5 Å, with a dipole correction. Its k-mesh is 2×2 shifted for structures and 3×3 for energies, which are extrapolated from a Gaussian smearing of 0.2 eV. Each energy had a search for lower electronic states. rev-vdW-DF2's also tested for a magnet, and the other methods have spin only where it found one. Wavenumbers are with the slab held still, so by the reduced mass the stretch of a bond to one of its atoms is too low, by up to about half where that atom is much the lighter. Reactants and products are each at their lowest found, and apart, from runs that aren't among those timed here. For a metal complex that any cycle doses, a whole silane, H2, O2, O3 and N2O, that is only among the forms in which it lands from the gas. Free molecules and solids were relaxed in rev-vdW-DF2 too, in cells and meshes of their own, and each method has one cutoff for them and the slab. Atoms count as bonded within 1.22 times the sum of their covalent radii plus 0.1 Å, and hollows of different stacking aren't told apart.", "search": "The learned potential PET-MAD began 18 scans and 40 guesses with the bonds half made, and refined the lowest, which it also tried at 24 other places. Another learned potential climbed from 32 copies of the lowest tops. DFT tried 3 of the lowest paths, and a lower one may exist. Moves between sites and conformers are taken to be faster than the step. One calculator jumped between all these structures, which is the likely cause of any warning on its trajectory's energy.", "known_errors": ["Against 15 barriers of small molecules on Ru, Rh, Ir and NiAl, derived from measurements (three are those of functionals that match molecular beams, one of them RPBE), the mean absolute error was 0.41 eV (46% of the mean size) in rev-vdW-DF2, 0.50 (55%) in r²SCAN+rVV10, 0.35 (39%) in optB88-vdW and 0.16 (18%) in RPBE. On average rev-vdW-DF2 put the 7 from the gas 0.56 eV (77%) too low, the 5 splittings on the surface 0.29 eV (31%) too low and the 3 recombinations 0.28 eV (22%) too high. In rev-vdW-DF2, 29 differences between them of over 0.2 eV (0.87 on average) were 58% off, and 86% had the right sign. So rev-vdW-DF2 missed our pass mark (0.2 eV and 25%, with differences under 50% off and 85% right in sign). RPBE met it. Trends between faces are barely tested. No measured case had a halogen, a precursor or a large ligand, or was on Mo or a silicide.", "A random 162 steps were searched again on PET-MAD alone, about three times as hard and from another seed. In rev-vdW-DF2 its top was over 0.1 eV lower (about 14% of a typical barrier) in 24, and that much higher in 11. Only 10 of the lower ones were converged saddles that lead to the products, and those were at most 0.5 eV lower.", "As a test of the program alone, VASP made r²SCAN+rVV10 single points on the same structures for 1099 steps of smaller fragments without spin. Its barriers differed from our DFT code's by a mean 0.004 eV (0.6% of their mean size), and by at most 0.03."], "outcome": "The top is a saddle that was converged on DFT's forces, with a negative curvature along its mode. DFT relaxations from its two sides gave the structures before and after it. Those could stop at 0.05 eV/Å, so either may be a shelf and no true minimum.", "top_above_the_reactants_eV": {"rev-vdW-DF2": 0.57, "r²SCAN+rVV10": 0.6, "optB88-vdW": 0.64, "RPBE": 0.78, "range": "0.21 eV, 32% of their mean size (0.07 eV without RPBE)"}, "top_above_the_free_molecule_eV": {"rev-vdW-DF2": 0.29, "r²SCAN+rVV10": 0.31, "optB88-vdW": 0.32, "RPBE": 0.87, "range": "0.58 eV, 130% of their mean size (0.03 eV without RPBE)", "signs": "agree"}, "reaction_energy_eV": {"rev-vdW-DF2": -1.21, "r²SCAN+rVV10": -1.39, "optB88-vdW": -1.2, "RPBE": -1.24, "range": "0.19 eV, 15% of their mean size (0.19 eV without RPBE)", "signs": "agree"}, "rates": {"about": "By transition-state theory, at kT/h over the highest in free energy of the top and the two sides, with no tunnelling, diffusion or count of equivalent paths. Where two fragments meet, a constant is per site, and is to be multiplied by both coverages. The adsorbate's atoms vibrate harmonically on a rigid slab, with imaginary modes and those under 50 cm⁻¹ raised to that, which understates the entropy of what is loosely bound.", "°C": [200, 300, 400], "forward": {"rev-vdW-DF2_zero_point_change_to_the_top_eV": -0.03, "rev-vdW-DF2_prefactor_over_the_top_at_300_°C_per_s": "8.0e+10", "log10_rate_constant_per_s": {"rev-vdW-DF2": [5.2, 6.2, 6.9], "r²SCAN+rVV10": [4.8, 5.9, 6.6], "optB88-vdW": [4.5, 5.6, 6.4], "RPBE": [3.0, 4.3, 5.3], "range": [2.2, 1.9, 1.6], "range_without_RPBE": [0.7, 0.6, 0.5]}}, "backward": {"rev-vdW-DF2_zero_point_change_to_the_top_eV": 0.0, "rev-vdW-DF2_prefactor_over_the_top_at_300_°C_per_s": "4.7e+11", "log10_rate_constant_per_s": {"rev-vdW-DF2": [-7.2, -4.0, -1.7], "r²SCAN+rVV10": [-9.5, -5.9, -3.3], "optB88-vdW": [-7.9, -4.5, -2.1], "RPBE": [-9.8, -6.1, -3.5], "range": [2.6, 2.1, 1.8], "range_without_RPBE": [2.3, 1.9, 1.6]}}, "from_the_gas": {"about": "Of an ideal gas that is trapped at every collision, and then either leaves or takes this step, on 15 sites a nm².", "collisions_per_site_and_s_at_10_Pa": [11000.0, 10000.0, 9600.0], "log10_chance_per_collision": {"rev-vdW-DF2": [-7.0, -6.4, -5.9], "r²SCAN+rVV10": [-7.3, -6.6, -6.0], "optB88-vdW": [-7.3, -6.6, -6.1], "RPBE": [-13.2, -11.5, -10.2], "range": [6.2, 5.1, 4.3], "range_without_RPBE": [0.3, 0.2, 0.2]}}}, "in_rev-vdW-DF2": {"apart": {"SiH3F*": "no bond to the slab", "F*": "F to 1 Si", "SiH3*": "Si to 1 Si"}, "along_the_path": {"before": {"eV_against_the_top_on_the_structures_mesh": -0.56, "parting_F1–Si2_Å": 1.62, "bonded": "no bond to the slab"}, "top": {"eV_against_the_top_on_the_structures_mesh": 0.0, "parting_F1–Si2_Å": 1.82, "bonded": "F to 1 Si; Si to 1 Si"}, "after": {"eV_against_the_top_on_the_structures_mesh": -1.75, "parting_F1–Si2_Å": 4.44, "bonded": "F to 1 Si; Si to 1 Si"}}, "at_the_top": {"bonds_to_the_slab_Å": {"F1–Si(s)": [1.96], "Si2–Si(s)": [2.86]}, "own_bonds_Å": {"F1–Si2": 1.82, "Si2–H3": 1.5, "Si2–H4": 1.5, "Si2–H5": 1.49}, "bader_charge_e": -0.33, "bader_charges_e": {"F1": -0.9, "Si2": 2.48, "H3": -0.63, "H4": -0.64, "H5": -0.65}, "work_function_eV": {"clean": 4.63, "with_it": 4.57}, "largest_move_of_a_slab_atom_Å": 0.19, "wavenumbers_cm-1": "173i 91 110 179 201 348 388 594 741 763 794 991 1959 2067 2144", "structure_Å": "F1 0.00 0.00 1.87; Si2 -1.16 1.39 2.11; H3 -0.26 2.34 1.37; H4 -2.36 0.49 1.96; H5 -1.02 1.69 3.56; Si(s) 0.38 -0.34 -0.02; Si(s) -2.72 2.81 0.18"}}, "notes": ["SiH3F* is taken as it lands from the gas, with no full bond from its Si to the slab. A form with one may be much lower, and may be the one in which it lands on another face."], "run_times": ["a search for a fragment's poses with the learned potential PET-MAD (89 atoms): 319 s on 16 vCPUs (AMD EPYC).", "a search for a step's saddles with the learned potential PET-MAD (89 atoms): 769 s on 16 vCPUs (AMD EPYC).", "rev-vdW-DF2 search for a saddle and its ends in our DFT code, with the learned potential PET-MAD choosing the steps, 2 runs (89 atoms): 461 to 1,374 s each on 16 vCPUs (AMD EPYC).", "rev-vdW-DF2 relaxation of a slab in our DFT code (84 atoms): 26 s on 16 vCPUs (AMD EPYC).", "rev-vdW-DF2 single point on a slab in our DFT code, with a search for lower electronic states, 3 runs (84 to 89 atoms): 15 to 300 s each on 16 vCPUs (AMD EPYC).", "r²SCAN+rVV10 single point on a slab in our DFT code, with a search for lower electronic states, 2 runs (84 to 89 atoms): 90 to 220 s each on 16 vCPUs (AMD EPYC).", "optB88-vdW single point on a slab in our DFT code, with a search for lower electronic states, 2 runs (84 to 89 atoms): 30 to 68 s each on 16 vCPUs (AMD EPYC).", "RPBE single point on a slab in our DFT code, with a search for lower electronic states, 2 runs (84 to 89 atoms): 39 to 58 s each on 16 vCPUs (AMD EPYC, Intel Xeon).", "searches for saddles and their ends with a learned potential, and not DFT (89 atoms): 13 s on one shared H100.", "rev-vdW-DF2 force constants of an adsorbate by finite differences in our DFT code (89 atoms): 483 s on 16 vCPUs (AMD EPYC)."]}